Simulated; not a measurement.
{"formula": "Ir2Zn2Ga", "space_group": "P4/mbm", "property": "optical response and colour of a metal", "method": {"name": "r²SCAN", "program": "dft", "known_error": "In our tests on 21 metals, its reflectance near 633 nm missed the measured one by 4 percentage points in the median, but by 19 to 28 in copper, TiN and AuAl₂, and in an earlier test by 38 in VN."}, "notes": ["The spectrum is that of independent particles, without local fields or spin–orbit coupling. The free electrons' damping isn't calculated, but taken as 0.1 eV. The transitions between bands are smeared by 0.1 eV, and their lifetimes, which would smooth peaks and dips, are left out.", "A reflectance is a flat surface's at normal incidence, and the colour is that of its mirror reflection in daylight. They and ε are means over polarisations. The film is free-standing and has that mean ε, and the sunlight is AM1.5G. The sphere is far smaller than the wavelength, and a value for a range is a mean over photon energy. The dip is the lowest clear local minimum from 390 to 750 nm, and its place is only rough.", "The lowest plasmon is taken as the first energy at which ε₁ rises through zero with an ε₂ under 2, or under 5 if that zero is sharp. The strongest peak of energy loss can lie far higher. Over 8 eV ε₁ often grazes zero, so the plasmon can be many eV wide, and another zero could have counted. Its energy hasn't been tested against measurement."], "structure": {"cell": {"a": 6.288, "c": 3.867}, "sites": [["Ir", "4g", 0.1451, 0.6451, 0], ["Zn", "4h", 0.345, 0.845, 0.5], ["Ga", "2a", 0, 0, 0]], "relaxed_in": "r²SCAN", "starting_structure": "a calculated one from the Alexandria database"}, "values": {"unscreened_plasma_energy_of_free_electrons_eV": 4.69, "least_unscreened_plasma_energy_over_polarisations_eV": 2.7, "polarisation_of_plasmon_and_onset": "along c", "lowest_plasmon_eV": 14.86, "interband_onset_eV": 0.39, "reflectance_percent": {"450 nm": 50, "550 nm": 48, "633 nm": 54, "650 nm": 54}, "permittivity_at_633_nm": {"ε1": 8.2, "ε2": 13}, "dip_in_reflectance": {"wavelength_nm": 530, "reflectance_percent": 47}, "interband_ε2": {"0.5 eV": 2.9, "0.75 eV": 6.2, "1 eV": 15, "1.25 eV": 11, "1.5 eV": 15, "2 eV": 13, "3 eV": 12, "5 eV": 9.1}, "colour_CIELAB": {"L*": 76, "a*": 3, "b*": 1, "C*": 3}, "sunlight_absorbed_by_an_opaque_piece_percent": 47, "daylight_through_a_10_nm_film_percent": 29, "width_of_hyperbolic_range_eV": 0.97, "absorption_of_a_small_sphere_in_water_um2_per_um3": {"400 to 700 nm": 17, "700 to 1350 nm": 2.8}, "mean_interband_ε2_from_800_to_2500_nm": 10}, "ground_state": {"method": "r²SCAN", "program": "dft", "energy_above_hull_meV_per_atom": 95, "magnetic_order": "none"}, "notes_on_the_results": {"notes": ["The free electrons' plasma energy is 4.69 eV (2.7 across c and 7.2 along c). The plasmon is given for light polarised along c, where the crystal conducts best. That polarisation's ε₁ first rises through zero at 3.32 eV, but with an ε₂ of 5.1 that is too damped to count as a plasmon. The lowest zero that is sharp, or has little loss, is the plasmon at 14.86 eV.", "Up to 8 eV, the mean ε₂ of the transitions between bands has local peaks of 15 at 1.0 eV, 15 at 1.6 eV, 19 at 2.6 eV and 15 at 4.0 eV. For light polarised along c, the ε₂ of the transitions between bands first reaches 1 at 0.39 eV. A clear window, in which it stays under 1 just above the plasmon, is looked for only where the plasmon lies under 5 eV.", "At 633 nm, by axis, ε is 17 + 16i across c and −8.9 + 7.4i along c. Depending on the polarisation, it reflects 46% across c and 69% along c, a contrast of 23 points.", "The absorption of a small sphere of it in water has no strong, clear peak between 0.5 and 5 eV, but rises to 45 μm² per μm³ by 5 eV. The sphere's plasmon needs ε₁ near −3.5 and a small ε₂.", "From 1.08 eV to 2.05 eV the crystal is hyperbolic: ε₁ is negative for one polarisation and positive for another, and in both larger in size than ε₂. The loss matters least at 1.36 eV, where ε is 26 + 9.8i across c and −26 + 17i along c. Its lower end is set by the negative ε₁, and just beyond it ε is −35 + 36i along c. Its upper end is set by the positive ε₁, and just beyond it ε is 17 + 17i across c. The next widest such range is from 0.64 to 0.87 eV."]}, "run_times": {"this_property": ["r²SCAN single point with independent-particle optics (10 atoms, 384 k-points, 96-point k-mesh for the optics, 141 bands, k·p interpolation between the k-points): 50 s on 4 vCPUs (AMD EPYC)."]}}